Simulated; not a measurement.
{"formula": "Y2SiO5", "space_group": "C2/c", "property": "Bader charges", "method": {"name": "r²SCAN, with Bader's analysis of the density", "program": "our DFT code", "known_error": "In our tests on over 100 crystals, our DFT code's and VASP's mean charges of an element differed by 0.01 e in the median, and by about 0.3 e at most, in perchlorates, where our DFT code's match a calculation with all the electrons."}, "notes": ["Sites are numbered by element in the order of the structure's list, and are given only where an element's atoms differ by 0.05 e or more.", "A Bader charge is not an oxidation state: in a salt it's usually smaller, and in an alloy it also counts how the atoms share the space.", "Our own script averages the atoms' charges, and gives any maximum of the density on a bond between two like atoms of a non-metal or metalloid to those atoms.", "The remaining notes are on the crystal's structure and ground state.", "The gap in r²SCAN is typically 20 to 30% too narrow, by our tests."], "structure": {"cell": {"a": 14.434, "b": 6.736, "c": 10.424, "beta": 122.21}, "sites": [["Y", "8f", 0.0366, 0.2446, 0.4652], ["Y", "8f", 0.1415, 0.1237, 0.8351], ["Si", "8f", 0.1814, 0.4094, 0.3076], ["O", "8f", 0.0179, 0.0955, 0.8976], ["O", "8f", 0.0896, 0.4984, 0.1419], ["O", "8f", 0.1191, 0.2131, 0.3203], ["O", "8f", 0.2037, 0.1465, 0.6752], ["O", "8f", 0.2005, 0.4322, 0.9375]], "relaxed_in": "r²SCAN", "starting_structure": "a measured one from the Crystallography Open Database"}, "values": {"mean_charges_e": {"Y": 2.28, "Si": 3.31, "O": -1.57}, "charges_of_unlike_sites_e": {"O1": -1.44, "O2": -1.6, "O3": -1.61, "O4": -1.61, "O5": -1.61}, "mean_basin_volumes_Å3": {"Y": 12.7, "Si": 2.8, "O": 15.8}}, "ground_state": {"method": "r²SCAN", "program": "our DFT code", "energy_above_hull_meV_per_atom": 0, "magnetic_order": "none"}, "run_times": {"this_property": ["Our DFT code, r²SCAN single point with Bader charges (32 atoms, 108 k-points): 13 s on 16 vCPUs (AMD EPYC)."]}}